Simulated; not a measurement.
{"material": "amorphous SiO₂/largely crystalline HfO₂ with an oxide layer of 50% Hg and 50% Mo", "family": "dipole layers between amorphous silica and largely crystalline hafnia", "design": {"dopant": "Mo", "codopant": "Hg", "share": 50}, "added_cations_1e14_per_cm2": {"Hg": 3.63, "Mo": 3.63}, "method": "Learned potentials made this structure. NEP89 quenched the two films, and PET-MAD relaxed them, and then, with every mass set to 25 u, melted the middle of the stack at 5000 K, held it at 3200 K for 4.5 ps, cooled it to 1400 K in 9 ps and then to 100 K, and relaxed it. r²SCAN at 500 eV (PAW, Γ point, dipole correction) then relaxed it for up to 12 steps, towards 0.12 eV/Å. Atoms tagged 0 stayed where the potentials put them, and those tagged 2 moved as one body. The undoped stacks' and crystalline oxides' values were calculated beforehand in the DFT code, with the same PAW files. A threshold shift is the vacuum step of a blank, which is the same stack with a layer of HfO₂, less this stack's.", "check_against_measurements": "This method missed its check: for six elements, differences between mean shifts were 0.32 V off, where 0.25 was allowed and predicting no change gives 0.44. That supports a large change's direction, and not its size. The other quantities are unchecked. No measured shift was compared for Hg. No measured shift was compared for Mo.", "limits": "There is no silicon channel, gate metal or fixed charge, and the layer was put at the interface by hand. The potentials have no explicit long-range electrostatics. PET-MAD's energies favour large dipoles more than r²SCAN's do, so it probably exaggerates differences between layers. The slab's free faces can set its gap. The melt's height is fixed by an assumed volume for each oxide, which the added thickness mostly repeats.", "note": "This is one small glass. Its step scatters from glass to glass by 0.6 to 1.2 V, depending on the layer, so only the mean of many is a prediction. A state's shares are as the DFT code divides it among the atoms, and another division would give other shares.", "zero_of_the_shifts": "The blank only adds HfO₂ to HfO₂, which should shift nothing, yet its vacuum step lies 0.26 ± 0.05 V from that of the stack with no layer, for an unknown cause. So the zero of these shifts is unsure by about that much, and those from the blank were mostly more negative than the measured ones.", "threshold_shift_of_all_cells_V": {"mean": -0.669, "standard_error": 0.073, "cells": 98, "mean_from_the_stack_with_no_layer": -0.416}, "r2SCAN": {"vacuum_step_hafnia_less_silica_eV": -0.591, "slab_gap_eV": 2.013, "highest_filled_state_shares": {"O": 0.95, "Si": 0.0, "Hf": 0.05, "Mo": 0.0, "Hg": 0.0}, "lowest_empty_state_shares": {"O": 0.46, "Si": 0.01, "Hf": 0.01, "Mo": 0.11, "Hg": 0.41}, "threshold_shift_V": -0.91, "largest_force_left_eV_per_angstrom": 0.895, "dopants": {"Hg": {"effective_coordination_number": 2.51, "oxygen_bond_angstrom": 2.093, "share_of_its_oxygens_on_Si": 0.27, "share_of_its_oxygens_on_Hf": 0.18}, "Mo": {"effective_coordination_number": 3.92, "oxygen_bond_angstrom": 1.785, "share_of_its_oxygens_on_Si": 0.06, "share_of_its_oxygens_on_Hf": 0.38}}, "Si_O_Si_bridges": 46, "oxygens_on_one_Si": 4, "O_O_bonds": 0}, "structure_from_the_learned_potentials": {"cell_angstrom": [10.5, 10.5, 30.0], "elements": "O Si O O O O Si O O O Si O O O Si O O Si O Si O Si O O O Si O Si Si O Si Si O O O O Si O O O O O Si O O O O O Si Si Si Si O O O O O O O O Si O O Si Si Si O O Si O Si O O Hf O Hf Hf Hf Hf O Hf O Hf Hf O O Hf O Hf O Hf O Hf O O Hf O O O Hf O Hf O O O O O O O O O O Hf O O O O O O O O O O O Hf Hf Hf O Hf O O Hf O O O O Hf O Hf O Hf O O O O O O O O O Mo O O Hg O O Mo Mo O O Hg O Mo Hg O O O Hg", "tags": "010100001001101001000101011101000010001111011110110101011011111010010011112211221221121212112222111112212221122121222111122212211112121112222121111111111111111111111111", "positions_angstrom": [[2.121, 7.28, 5.216], [6.663, 8.488, 9.885], [10.264, 1.556, 7.951], [4.972, 2.288, 13.577], [2.691, 8.242, 7.706], [8.355, 8.876, 6.771], [4.831, 10.38, 6.1], [0.05, 10.174, 5.99], [6.78, 0.487, 13.044], [6.27, 8.581, 8.339], [0.687, 0.964, 6.728], [2.3, 8.477, 12.205], [1.488, 2.376, 9.732], [10.127, 7.461, 5.587], [1.443, 7.265, 11.468], [0.096, 8.623, 8.003], [5.405, 4.219, 6.366], [5.432, 5.882, 10.132], [1.073, 3.748, 7.556], [0.381, 2.865, 8.71], [3.674, 9.359, 5.522], [9.293, 2.768, 11.156], [3.021, 3.514, 5.693], [8.158, 7.853, 10.169], [0.8, 4.905, 5.232], [5.195, 3.859, 13.896], [6.418, 4.582, 13.153], [5.291, 0.691, 13.634], [0.868, 6.426, 5.8], [8.378, 1.398, 11.146], [1.425, 3.586, 5.981], [3.498, 0.993, 8.323], [4.831, 1.484, 5.626], [4.603, 10.494, 7.692], [6.649, 9.944, 10.601], [6.742, 6.724, 6.609], [9.913, 8.779, 6.541], [4.023, 2.496, 7.925], [3.507, 0.965, 9.943], [4.248, 10.33, 12.712], [8.603, 9.333, 12.231], [8.588, 3.972, 11.988], [6.857, 8.356, 6.853], [4.166, 5.278, 10.894], [1.936, 5.803, 12.003], [9.66, 3.364, 9.676], [6.782, 5.154, 10.621], [1.055, 6.288, 7.419], [3.151, 4.712, 11.992], [7.472, 5.122, 12.07], [1.317, 7.613, 8.309], [8.811, 7.806, 11.673], [0.813, 2.128, 5.578], [10.381, 7.474, 11.789], [2.126, 0.716, 7.47], [5.083, 0.2, 15.165], [1.921, 0.648, 11.88], [6.137, 9.443, 5.857], [0.111, 2.484, 12.05], [1.587, 7.331, 9.866], [2.664, 9.989, 12.705], [2.903, 3.143, 11.664], [3.835, 4.646, 13.471], [5.452, 5.758, 6.98], [7.641, 0.067, 11.733], [3.242, 7.932, 6.188], [4.287, 6.706, 6.373], [5.551, 7.465, 10.5], [4.372, 2.923, 6.382], [5.309, 5.519, 8.586], [2.442, 1.813, 10.868], [8.046, 6.593, 12.46], [4.303, 2.003, 21.013], [7.74, 5.728, 19.43], [2.559, 3.396, 22.763], [4.309, 4.811, 23.248], [4.291, 5.835, 19.504], [9.572, 3.148, 20.611], [4.309, 10.058, 23.262], [6.063, 5.923, 22.968], [6.078, 8.393, 20.627], [9.558, 3.393, 22.767], [0.809, 4.808, 23.248], [2.53, 8.381, 20.617], [8.044, 8.63, 16.878], [2.558, 0.671, 22.966], [9.564, 8.47, 20.629], [4.308, 8.684, 24.734], [0.887, 0.566, 19.379], [7.805, 3.435, 24.721], [4.315, 0.566, 19.58], [9.483, 0.257, 15.297], [9.56, 2.142, 24.35], [2.558, 8.645, 22.778], [4.305, 3.439, 24.719], [0.81, 10.056, 23.262], [0.838, 4.53, 21.094], [6.045, 6.98, 19.172], [9.579, 1.807, 18.943], [0.88, 5.721, 19.386], [9.541, 7.026, 18.716], [7.811, 4.808, 23.252], [0.808, 6.243, 24.779], [6.017, 9.761, 19.131], [4.309, 1.0, 24.779], [6.056, 3.398, 22.764], [6.056, 8.646, 22.779], [0.706, 7.257, 20.75], [5.982, 1.722, 19.149], [0.81, 0.998, 24.78], [0.812, 3.437, 24.719], [7.843, 2.019, 20.841], [2.559, 7.39, 24.358], [6.047, 4.49, 19.204], [7.814, 6.242, 24.782], [9.559, 0.665, 22.971], [6.061, 0.671, 22.968], [5.953, 6.958, 15.306], [2.601, 3.352, 16.09], [9.598, 2.896, 15.951], [0.806, 2.009, 20.82], [9.56, 5.921, 22.964], [9.557, 8.642, 22.777], [4.309, 6.244, 24.778], [6.05, 3.13, 20.659], [7.808, 10.056, 23.264], [6.059, 2.146, 24.349], [9.571, 9.816, 19.154], [2.575, 3.133, 20.639], [7.782, 4.529, 21.118], [7.792, 9.792, 21.092], [2.56, 2.147, 24.348], [4.322, 9.793, 21.142], [2.558, 5.923, 22.963], [9.544, 4.598, 19.235], [2.57, 4.498, 19.171], [7.758, 0.58, 19.413], [7.809, 0.997, 24.784], [9.56, 7.389, 24.358], [0.809, 8.684, 24.734], [6.061, 7.392, 24.36], [2.566, 6.973, 19.113], [7.804, 8.683, 24.735], [4.293, 7.302, 20.935], [0.826, 9.791, 21.092], [9.399, 6.617, 15.504], [0.787, 4.826, 14.487], [7.869, 0.854, 17.309], [0.75, 0.811, 17.238], [4.516, 5.816, 17.377], [1.8, 4.969, 15.852], [2.607, 9.764, 19.156], [2.658, 1.731, 19.1], [2.359, 1.399, 15.474], [4.299, 4.536, 21.118], [0.46, 8.532, 16.662], [5.943, 5.642, 16.39], [9.53, 1.236, 16.694], [2.127, 10.118, 14.292], [5.561, 4.052, 15.467], [2.286, 8.261, 15.244], [7.499, 5.655, 17.245], [9.502, 7.595, 16.879], [6.529, 9.6, 16.022], [0.81, 5.513, 17.217], [2.888, 6.352, 15.461], [7.916, 7.264, 20.78], [10.106, 2.765, 13.969]]}, "structure_after_r2SCAN": {"cell_angstrom": [10.5, 10.5, 30.0], "elements": "O Si O O O O Si O O O Si O O O Si O O Si O Si O Si O O O Si O Si Si O Si Si O O O O Si O O O O O Si O O O O O Si Si Si Si O O O O O O O O Si O O Si Si Si O O Si O Si O O Hf O Hf Hf Hf Hf O Hf O Hf Hf O O Hf O Hf O Hf O Hf O O Hf O O O Hf O Hf O O O O O O O O O O Hf O O O O O O O O O O O Hf Hf Hf O Hf O O Hf O O O O Hf O Hf O Hf O O O O O O O O O Mo O O Hg O O Mo Mo O O Hg O Mo Hg O O O Hg", "tags": "010100001001101001000101011101000010001111011110110101011011111010010011112211221221121212112222111112212221122121222111122212211112121112222121111111111111111111111111", "positions_angstrom": [[2.121, 7.28, 5.216], [6.668, 8.486, 9.886], [10.264, 1.556, 7.951], [5.032, 2.297, 13.642], [2.691, 8.242, 7.706], [8.355, 8.876, 6.771], [4.831, 10.38, 6.1], [0.05, 10.174, 5.99], [6.774, 0.484, 13.025], [6.27, 8.581, 8.339], [0.687, 0.964, 6.728], [2.314, 8.502, 12.171], [1.479, 2.362, 9.741], [10.127, 7.461, 5.587], [1.46, 7.282, 11.471], [0.096, 8.623, 8.003], [5.405, 4.219, 6.366], [5.422, 5.89, 10.138], [1.073, 3.748, 7.556], [0.381, 2.865, 8.71], [3.674, 9.359, 5.522], [9.294, 2.785, 11.18], [3.021, 3.514, 5.693], [8.167, 7.854, 10.16], [0.8, 4.905, 5.232], [5.214, 3.877, 13.936], [6.395, 4.612, 13.128], [5.311, 0.696, 13.686], [0.868, 6.426, 5.8], [8.389, 1.407, 11.149], [1.425, 3.586, 5.981], [3.498, 0.993, 8.323], [4.831, 1.484, 5.626], [4.603, 10.494, 7.692], [6.667, 9.954, 10.575], [6.742, 6.724, 6.609], [9.913, 8.779, 6.541], [4.023, 2.496, 7.925], [3.48, 0.947, 9.939], [4.22, 10.369, 12.786], [8.606, 9.344, 12.212], [8.583, 3.988, 11.992], [6.857, 8.356, 6.853], [4.157, 5.291, 10.9], [1.941, 5.821, 12.021], [9.672, 3.368, 9.69], [6.781, 5.176, 10.621], [1.055, 6.288, 7.419], [3.152, 4.716, 12.013], [7.473, 5.136, 12.073], [1.317, 7.613, 8.309], [8.822, 7.818, 11.666], [0.813, 2.128, 5.578], [10.393, 7.49, 11.801], [2.126, 0.716, 7.47], [5.208, 0.131, 15.194], [1.913, 0.655, 11.917], [6.137, 9.443, 5.857], [0.099, 2.501, 12.09], [1.564, 7.332, 9.863], [2.641, 9.996, 12.775], [2.904, 3.15, 11.662], [3.844, 4.65, 13.489], [5.452, 5.758, 6.98], [7.639, 0.079, 11.724], [3.242, 7.932, 6.188], [4.287, 6.706, 6.373], [5.551, 7.475, 10.502], [4.372, 2.923, 6.382], [5.309, 5.519, 8.586], [2.436, 1.808, 10.889], [8.051, 6.612, 12.46], [4.195, 1.136, 21.04], [7.656, 4.877, 19.395], [2.453, 2.529, 22.775], [4.203, 3.943, 23.261], [4.108, 4.955, 19.522], [9.485, 2.333, 20.629], [4.203, 9.19, 23.274], [5.957, 5.055, 22.981], [5.952, 7.557, 20.583], [9.452, 2.525, 22.779], [0.703, 3.94, 23.261], [2.42, 7.555, 20.653], [7.954, 8.137, 16.823], [2.453, -0.197, 22.978], [9.448, 7.656, 20.645], [4.202, 7.816, 24.746], [0.8, -0.262, 19.393], [7.699, 2.568, 24.734], [4.211, -0.259, 19.592], [9.382, -0.296, 15.381], [9.454, 1.274, 24.363], [2.452, 7.777, 22.791], [4.199, 2.571, 24.732], [0.704, 9.189, 23.274], [0.696, 3.668, 21.109], [5.844, 6.16, 18.886], [9.565, 1.019, 18.931], [0.759, 4.918, 19.426], [9.498, 6.294, 18.719], [7.705, 3.941, 23.264], [0.702, 5.375, 24.792], [5.933, 8.948, 19.114], [4.204, 0.132, 24.791], [5.95, 2.531, 22.777], [5.95, 7.778, 22.791], [0.565, 6.416, 20.809], [5.86, 0.914, 19.162], [0.704, 0.131, 24.793], [0.706, 2.569, 24.732], [7.76, 1.17, 20.81], [2.453, 6.522, 24.37], [5.944, 3.702, 19.209], [7.708, 5.375, 24.795], [9.453, -0.202, 22.983], [5.955, -0.197, 22.981], [5.605, 6.909, 15.983], [3.033, 3.108, 15.968], [9.619, 2.361, 15.99], [0.713, 1.138, 20.846], [9.454, 5.053, 22.977], [9.451, 7.774, 22.79], [4.203, 5.376, 24.79], [5.946, 2.303, 20.668], [7.702, 9.188, 23.276], [5.953, 1.279, 24.362], [9.464, 9.012, 19.135], [2.466, 2.273, 20.68], [7.691, 3.664, 21.11], [7.678, 8.948, 21.08], [2.454, 1.279, 24.36], [4.232, 8.926, 21.135], [2.452, 5.055, 22.976], [9.435, 3.795, 19.223], [2.429, 3.664, 19.252], [7.638, -0.241, 19.39], [7.703, 0.13, 24.796], [9.455, 6.521, 24.37], [0.703, 7.816, 24.746], [5.955, 6.524, 24.372], [2.43, 6.158, 19.199], [7.698, 7.815, 24.748], [4.243, 6.442, 20.913], [0.704, 8.942, 21.084], [9.403, 6.042, 15.655], [1.033, 4.408, 14.565], [7.788, 0.392, 17.347], [0.726, 0.171, 17.23], [4.081, 4.947, 17.441], [2.062, 4.663, 15.911], [2.5, 8.946, 19.188], [2.574, 0.924, 19.075], [2.29, 1.16, 16.002], [4.203, 3.653, 21.128], [0.371, 7.997, 16.797], [5.753, 5.439, 16.822], [9.471, 0.714, 16.747], [2.069, 10.034, 14.331], [5.634, 4.139, 15.468], [2.086, 8.135, 15.177], [7.456, 5.094, 17.312], [9.404, 7.082, 16.982], [6.567, 9.307, 15.903], [0.952, 4.776, 17.27], [2.777, 6.299, 15.564], [7.732, 6.434, 20.675], [10.104, 2.507, 14.026]]}, "run_times": ["melt and quench of 2 cells with the learned potential PET-MAD, 64 runs (168 atoms): 3,523 to 6,731 s each on 4 vCPUs (AMD EPYC, Intel Xeon).", "r²SCAN relaxation, 121 runs (168 atoms): 166 to 1,417 s each on 16 vCPUs (AMD EPYC, Intel Xeon).", "HSE06 single point, 3 runs (168 atoms): 482 to 1,076 s each on 16 vCPUs (AMD EPYC, Intel Xeon)."]}